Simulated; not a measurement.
{"formula": "Sc4RhAg2In", "space_group": "R-3m", "property": "optical response and colour of a metal", "method": {"name": "r²SCAN", "program": "dft", "known_error": "In our tests on 21 metals, its reflectance near 633 nm missed the measured one by 4 percentage points in the median, but by 19 to 28 in copper, TiN and AuAl₂, and in an earlier test by 38 in VN."}, "notes": ["The spectrum is that of independent particles, without local fields or spin–orbit coupling. The free electrons' damping isn't calculated, but taken as 0.1 eV. The transitions between bands are smeared by 0.1 eV, and their lifetimes, which would smooth peaks and dips, are left out.", "A reflectance is a flat surface's at normal incidence, and the colour is that of its mirror reflection in daylight. They and ε are means over polarisations. The film is free-standing and has that mean ε, and the sunlight is AM1.5G. The sphere is far smaller than the wavelength, and a value for a range is a mean over photon energy.", "r²SCAN puts the filled d bands of Ag too high, so any transitions from them begin too low, in a true metal by some tenths of an eV.", "The lowest plasmon is taken as the first energy at which ε₁ rises through zero with an ε₂ under 2, or under 5 if that zero is sharp. The strongest peak of energy loss can lie far higher. Over 8 eV ε₁ often grazes zero, so the plasmon can be many eV wide, and another zero could have counted. Its energy hasn't been tested against measurement."], "values": {"unscreened_plasma_energy_of_free_electrons_eV": 4.04, "least_unscreened_plasma_energy_over_polarisations_eV": 3.52, "polarisation_of_plasmon_and_onset": "across c", "lowest_plasmon_eV": 12.05, "interband_onset_eV": null, "reflectance_percent": {"450 nm": 41, "550 nm": 42, "633 nm": 46, "650 nm": 46}, "permittivity_at_633_nm": {"ε1": -0.45, "ε2": 12}, "interband_ε2": {"0.5 eV": 50, "0.75 eV": 46, "1 eV": 28, "1.25 eV": 18, "1.5 eV": 14, "2 eV": 12, "3 eV": 12, "5 eV": 8.3}, "plasmonic_quality_−ε1/ε2_at_633_nm": 0.04, "colour_CIELAB": {"L*": 71, "a*": 3, "b*": 2, "C*": 4}, "sunlight_absorbed_by_an_opaque_piece_percent": 44, "daylight_through_a_10_nm_film_percent": 38, "width_of_hyperbolic_range_eV": 0.0, "absorption_of_a_small_sphere_in_water_um2_per_um3": {"400 to 700 nm": 20, "700 to 1350 nm": 8.0}, "mean_interband_ε2_from_800_to_2500_nm": 30}, "structure": {"cell": {"a": 4.82, "c": 23.429}, "sites": [["Sc", "6c", 0, 0, 0.1142], ["Sc", "6c", 0, 0, 0.3678], ["Rh", "3a", 0, 0, 0], ["Ag", "6c", 0, 0, 0.2426], ["In", "3b", 0, 0, 0.5]], "relaxed_in": "r²SCAN", "starting_structure": "a calculated one from the Alexandria database"}, "ground_state": {"method": "r²SCAN", "program": "dft", "energy_above_hull_meV_per_atom": 17, "magnetic_order": "none"}, "notes_on_the_results": {"notes": ["The free electrons' plasma energy is 4.04 eV (4.3 across c and 3.5 along c). The plasmon is given for light polarised across c, where the crystal conducts best. That polarisation's ε₁ first rises through zero at 2.14 eV, but with an ε₂ of 10 that is too damped to count as a plasmon. The lowest zero that is sharp, or has little loss, is the plasmon at 12.05 eV.", "Up to 8 eV, the mean ε₂ of the transitions between bands has a local peak of 11 at 4.4 eV. For light polarised across c, the ε₂ of the transitions between bands is already over 1 at 0.3 eV, the lowest energy that is looked at, so no onset is given. A clear window, in which it stays under 1 just above the plasmon, is looked for only where the plasmon lies under 5 eV.", "At 633 nm, depending on the polarisation, it reflects 44% across c and 49% along c, a contrast of 5 points.", "The absorption of a small sphere of it in water has no strong, clear peak between 0.5 and 5 eV, but rises to 57 μm² per μm³ by 5 eV. The sphere's plasmon needs ε₁ near −3.5 and a small ε₂.", "From 2.96 eV to 3.36 eV, ε₁ is negative for one polarisation and positive for another, and that is the widest of several such stretches. But to count as hyperbolic it has to be larger in size than ε₂ in both, and no such range is 0.05 eV wide. Within that stretch it comes nearest at 3.29 eV, where ε is 0.94 + 8.7i across c and −0.93 + 9.0i along c."]}, "run_times": {"this_property": ["r²SCAN single point with independent-particle optics (8 atoms, 500 k-points, 71 empty bands, k·p interpolation between the k-points): 40 min on 4 vCPUs (AMD EPYC)."]}}